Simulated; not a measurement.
{"series": "on several surfaces: SiMe(OMe)₃ binds at X–H and loses OMe as MeOH", "what_changes": "the surface", "about": "These values are gathered from the members' own records, and the series may have further members that aren't given here. A pair of members is compared in the methods that have both. The methods disagree on it if two put it in opposite orders, each by more than any stated margin, and it's otherwise too close to tell if one is within that margin. Signs are counted likewise. A percentage is null where the mean size is within the margin. Agreement between methods doesn't show that they're right.", "quantities": [{"quantity": "the barrier from the lowest earlier minimum on the surface to the saddle, in eV", "methods_and_checks": [{"for": ["amorphous SiO₂ with 4.1 OH per nm²", "β-Si₃N₄(0001) with 6.0 NH₂ and 6.0 NH per nm²"], "about": "Plane-wave PAW DFT on slabs in VASP 6.6.1, with no zero-point terms. A learned potential proposed the structures, r²SCAN+rVV10 converged them, and any other method is a single point on those. This sort of step missed our check against measurements. Against 4 measured apparent activation energies, of silanes with silica's OH and of water with Al–CH₃, with zero-point terms added, r²SCAN+rVV10 was off by 0.27 eV on average (31% of their mean size), and too low in 2. On the same structures the error was 0.26 eV (30%) in HSE06-D3(BJ), 0.28 eV (33%) in rev-vdW-DF2, 0.48 eV (56%) in RPBE. Of 5 differences over 0.3 eV between those cases, r²SCAN+rVV10 had the right sign in 3, and was off by 0.45 eV (55%) on average. One reference was measured in supercritical CO₂, and one is our slope through two measured rates. No barrier of a metal precursor, or on a nitride, was checked. As a rough test of energies, one molecule's ligand exchanges in r²SCAN+rVV10 released this share of a whole cycle's measured heat, which includes the film's condensation: 72% for Al₂O₃. These checks, and any counts of repeated searches, are from calculations in our DFT code, another code. On our DFT code's structures for 81 cases, VASP's barriers and energies differed from that code's by a mean 0.016 eV in r²SCAN+rVV10 (1.4% of their mean size), by 0.009 eV or less in HSE06-D3(BJ) and RPBE (under 1%), and by 0.031 eV in rev-vdW-DF2 (3%). In the 38 quickest of 64 cases that were repeated whole, r²SCAN+rVV10's values differed by a median 0.013 eV (1%). But three of those searches ended with another path or site, and had values up to fourfold, or 1.5 eV, apart. RPBE has no dispersion term, so can put a state that dispersion binds, as it does a large adsorbed molecule, far too high. The methods' agreement is therefore also counted without it. A value “on a cluster” is a hybrid's on the slab, corrected to the named method on a cluster that is cut from it, and so isn't independent of that hybrid's."}, {"for": ["hydroxylated α-Al₂O₃(0001), with 15.3 bridging OH per nm²"], "about": "Plane-wave PAW DFT on slabs in VASP 6.6.1, with no zero-point terms. A learned potential proposed the structures, r²SCAN+rVV10 converged them, and any other method is a single point on those. This sort of step missed our check against measurements. Against 4 measured apparent activation energies, of silanes with silica's OH and of water with Al–CH₃, with zero-point terms added, r²SCAN+rVV10 was off by 0.27 eV on average (31% of their mean size), and too low in 2. On the same structures the error was 0.26 eV (30%) in HSE06-D3(BJ), 0.28 eV (33%) in rev-vdW-DF2, 0.48 eV (56%) in RPBE. Of 5 differences over 0.3 eV between those cases, r²SCAN+rVV10 had the right sign in 3, and was off by 0.45 eV (55%) on average. One reference was measured in supercritical CO₂, and one is our slope through two measured rates. No barrier of a metal precursor, or on a nitride, was checked. As a rough test of energies, one molecule's ligand exchanges in r²SCAN+rVV10 released this share of a whole cycle's measured heat, which includes the film's condensation: 72% for Al₂O₃. These checks, and any counts of repeated searches, are from calculations in our DFT code, another code. On our DFT code's structures for 81 cases, VASP's barriers and energies differed from that code's by a mean 0.016 eV in r²SCAN+rVV10 (1.4% of their mean size), by 0.009 eV or less in HSE06-D3(BJ) and RPBE (under 1%), and by 0.031 eV in rev-vdW-DF2 (3%). In the 38 quickest of 64 cases that were repeated whole, r²SCAN+rVV10's values differed by a median 0.013 eV (1%). But three of those searches ended with another path or site, and had values up to fourfold, or 1.5 eV, apart. RPBE has no dispersion term, so can put a state that dispersion binds, as it does a large adsorbed molecule, far too high. The methods' agreement is therefore also counted without it."}], "members": [{"member": "amorphous SiO₂ with 4.1 OH per nm²", "note": "It lies at whichever site of one amorphous patch its own search chose, so a difference from another member can be that of their sites.", "r²SCAN+rVV10": 1.28, "CCSD(T) on a cluster": 1.43, "HSE06-D3(BJ)": 1.35, "rev-vdW-DF2": 1.21, "RPBE": 1.03, "ωB97M-V on a cluster": 1.37}, {"member": "hydroxylated α-Al₂O₃(0001), with 15.3 bridging OH per nm²", "note": "Its own record lists a doubt. Its saddle is very loose, or another motion's.", "r²SCAN+rVV10": 0.9, "HSE06-D3(BJ)": 0.94, "rev-vdW-DF2": 0.86, "RPBE": 1.59}, {"member": "β-Si₃N₄(0001) with 6.0 NH₂ and 6.0 NH per nm²", "note": "Its own record lists a doubt.", "r²SCAN+rVV10": 1.12, "CCSD(T) on a cluster": 1.28, "HSE06-D3(BJ)": 1.15, "rev-vdW-DF2": 1.06, "RPBE": 1.67, "ωB97M-V on a cluster": 1.23}], "agreement": {"margin": 0.03, "all methods but CCSD(T) on a cluster and RPBE and ωB97M-V on a cluster": {"on_each_member's_sign": {"agree": 3, "disagree": 0}, "on_each_pair's_order": {"agree": 3, "disagree": 0}}, "all methods": {"on_each_member's_sign": {"agree": 3, "disagree": 0}, "on_each_pair's_order": {"agree": 1, "disagree": 2}}, "HSE06-D3(BJ) against r²SCAN+rVV10": {"on_each_member's_sign": {"agree": 3, "disagree": 0}, "on_each_pair's_order": {"agree": 3, "disagree": 0}, "mean_difference": 0.0467, "mean_absolute_difference_as_percent_of_the_mean_size": 4.2, "mean_absolute_difference_in_changes_between_members_as_percent_of_their_mean_size": 10.5}, "rev-vdW-DF2 against r²SCAN+rVV10": {"on_each_member's_sign": {"agree": 3, "disagree": 0}, "on_each_pair's_order": {"agree": 3, "disagree": 0}, "mean_difference": -0.0567, "mean_absolute_difference_as_percent_of_the_mean_size": 5.2, "mean_absolute_difference_in_changes_between_members_as_percent_of_their_mean_size": 7.9}, "RPBE against r²SCAN+rVV10": {"on_each_member's_sign": {"agree": 3, "disagree": 0}, "on_each_pair's_order": {"agree": 1, "disagree": 2}, "mean_difference": 0.33, "mean_absolute_difference_as_percent_of_the_mean_size": 45.2, "mean_absolute_difference_in_changes_between_members_as_percent_of_their_mean_size": 247.4}, "CCSD(T) on a cluster against r²SCAN+rVV10": {"on_each_member's_sign": {"agree": 2, "disagree": 0}, "on_each_pair's_order": {"agree": 1, "disagree": 0}, "mean_difference": 0.155, "mean_absolute_difference_as_percent_of_the_mean_size": 12.9, "mean_absolute_difference_in_changes_between_members_as_percent_of_their_mean_size": 6.3}, "ωB97M-V on a cluster against r²SCAN+rVV10": {"on_each_member's_sign": {"agree": 2, "disagree": 0}, "on_each_pair's_order": {"agree": 1, "disagree": 0}, "mean_difference": 0.1, "mean_absolute_difference_as_percent_of_the_mean_size": 8.3, "mean_absolute_difference_in_changes_between_members_as_percent_of_their_mean_size": 12.5}}}, {"quantity": "the largest rise on the whole way from the reactants to the products, any desorption included, in eV", "methods_and_checks": [{"for": ["amorphous SiO₂ with 4.1 OH per nm²", "β-Si₃N₄(0001) with 6.0 NH₂ and 6.0 NH per nm²"], "about": "Plane-wave PAW DFT on slabs in VASP 6.6.1, with no zero-point terms. A learned potential proposed the structures, r²SCAN+rVV10 converged them, and any other method is a single point on those. This sort of step missed our check against measurements. Against 4 measured apparent activation energies, of silanes with silica's OH and of water with Al–CH₃, with zero-point terms added, r²SCAN+rVV10 was off by 0.27 eV on average (31% of their mean size), and too low in 2. On the same structures the error was 0.26 eV (30%) in HSE06-D3(BJ), 0.28 eV (33%) in rev-vdW-DF2, 0.48 eV (56%) in RPBE. Of 5 differences over 0.3 eV between those cases, r²SCAN+rVV10 had the right sign in 3, and was off by 0.45 eV (55%) on average. One reference was measured in supercritical CO₂, and one is our slope through two measured rates. No barrier of a metal precursor, or on a nitride, was checked. As a rough test of energies, one molecule's ligand exchanges in r²SCAN+rVV10 released this share of a whole cycle's measured heat, which includes the film's condensation: 72% for Al₂O₃. These checks, and any counts of repeated searches, are from calculations in our DFT code, another code. On our DFT code's structures for 81 cases, VASP's barriers and energies differed from that code's by a mean 0.016 eV in r²SCAN+rVV10 (1.4% of their mean size), by 0.009 eV or less in HSE06-D3(BJ) and RPBE (under 1%), and by 0.031 eV in rev-vdW-DF2 (3%). In the 38 quickest of 64 cases that were repeated whole, r²SCAN+rVV10's values differed by a median 0.013 eV (1%). But three of those searches ended with another path or site, and had values up to fourfold, or 1.5 eV, apart. RPBE has no dispersion term, so can put a state that dispersion binds, as it does a large adsorbed molecule, far too high. The methods' agreement is therefore also counted without it. A value “on a cluster” is a hybrid's on the slab, corrected to the named method on a cluster that is cut from it, and so isn't independent of that hybrid's."}, {"for": ["hydroxylated α-Al₂O₃(0001), with 15.3 bridging OH per nm²"], "about": "Plane-wave PAW DFT on slabs in VASP 6.6.1, with no zero-point terms. A learned potential proposed the structures, r²SCAN+rVV10 converged them, and any other method is a single point on those. This sort of step missed our check against measurements. Against 4 measured apparent activation energies, of silanes with silica's OH and of water with Al–CH₃, with zero-point terms added, r²SCAN+rVV10 was off by 0.27 eV on average (31% of their mean size), and too low in 2. On the same structures the error was 0.26 eV (30%) in HSE06-D3(BJ), 0.28 eV (33%) in rev-vdW-DF2, 0.48 eV (56%) in RPBE. Of 5 differences over 0.3 eV between those cases, r²SCAN+rVV10 had the right sign in 3, and was off by 0.45 eV (55%) on average. One reference was measured in supercritical CO₂, and one is our slope through two measured rates. No barrier of a metal precursor, or on a nitride, was checked. As a rough test of energies, one molecule's ligand exchanges in r²SCAN+rVV10 released this share of a whole cycle's measured heat, which includes the film's condensation: 72% for Al₂O₃. These checks, and any counts of repeated searches, are from calculations in our DFT code, another code. On our DFT code's structures for 81 cases, VASP's barriers and energies differed from that code's by a mean 0.016 eV in r²SCAN+rVV10 (1.4% of their mean size), by 0.009 eV or less in HSE06-D3(BJ) and RPBE (under 1%), and by 0.031 eV in rev-vdW-DF2 (3%). In the 38 quickest of 64 cases that were repeated whole, r²SCAN+rVV10's values differed by a median 0.013 eV (1%). But three of those searches ended with another path or site, and had values up to fourfold, or 1.5 eV, apart. RPBE has no dispersion term, so can put a state that dispersion binds, as it does a large adsorbed molecule, far too high. The methods' agreement is therefore also counted without it."}], "members": [{"member": "amorphous SiO₂ with 4.1 OH per nm²", "note": "It lies at whichever site of one amorphous patch its own search chose, so a difference from another member can be that of their sites.", "r²SCAN+rVV10": 1.28, "CCSD(T) on a cluster": 1.43, "HSE06-D3(BJ)": 1.35, "rev-vdW-DF2": 1.21, "RPBE": 1.16, "ωB97M-V on a cluster": 1.37}, {"member": "hydroxylated α-Al₂O₃(0001), with 15.3 bridging OH per nm²", "note": "Its own record lists a doubt. Its saddle is very loose, or another motion's.", "r²SCAN+rVV10": 0.9, "HSE06-D3(BJ)": 0.94, "rev-vdW-DF2": 0.86, "RPBE": 1.74}, {"member": "β-Si₃N₄(0001) with 6.0 NH₂ and 6.0 NH per nm²", "note": "Its own record lists a doubt.", "r²SCAN+rVV10": 1.12, "CCSD(T) on a cluster": 1.28, "HSE06-D3(BJ)": 1.15, "rev-vdW-DF2": 1.06, "RPBE": 1.92, "ωB97M-V on a cluster": 1.23}], "agreement": {"margin": 0.03, "all methods but CCSD(T) on a cluster and RPBE and ωB97M-V on a cluster": {"on_each_member's_sign": {"agree": 3, "disagree": 0}, "on_each_pair's_order": {"agree": 3, "disagree": 0}}, "all methods": {"on_each_member's_sign": {"agree": 3, "disagree": 0}, "on_each_pair's_order": {"agree": 1, "disagree": 2}}, "HSE06-D3(BJ) against r²SCAN+rVV10": {"on_each_member's_sign": {"agree": 3, "disagree": 0}, "on_each_pair's_order": {"agree": 3, "disagree": 0}, "mean_difference": 0.0467, "mean_absolute_difference_as_percent_of_the_mean_size": 4.2, "mean_absolute_difference_in_changes_between_members_as_percent_of_their_mean_size": 10.5}, "rev-vdW-DF2 against r²SCAN+rVV10": {"on_each_member's_sign": {"agree": 3, "disagree": 0}, "on_each_pair's_order": {"agree": 3, "disagree": 0}, "mean_difference": -0.0567, "mean_absolute_difference_as_percent_of_the_mean_size": 5.2, "mean_absolute_difference_in_changes_between_members_as_percent_of_their_mean_size": 7.9}, "RPBE against r²SCAN+rVV10": {"on_each_member's_sign": {"agree": 3, "disagree": 0}, "on_each_pair's_order": {"agree": 1, "disagree": 2}, "mean_difference": 0.507, "mean_absolute_difference_as_percent_of_the_mean_size": 53.3, "mean_absolute_difference_in_changes_between_members_as_percent_of_their_mean_size": 252.6}, "CCSD(T) on a cluster against r²SCAN+rVV10": {"on_each_member's_sign": {"agree": 2, "disagree": 0}, "on_each_pair's_order": {"agree": 1, "disagree": 0}, "mean_difference": 0.155, "mean_absolute_difference_as_percent_of_the_mean_size": 12.9, "mean_absolute_difference_in_changes_between_members_as_percent_of_their_mean_size": 6.3}, "ωB97M-V on a cluster against r²SCAN+rVV10": {"on_each_member's_sign": {"agree": 2, "disagree": 0}, "on_each_pair's_order": {"agree": 1, "disagree": 0}, "mean_difference": 0.1, "mean_absolute_difference_as_percent_of_the_mean_size": 8.3, "mean_absolute_difference_in_changes_between_members_as_percent_of_their_mean_size": 12.5}}}, {"quantity": "the saddle's energy from the gas, in eV"}, {"quantity": "the adsorption energy, in eV", "methods_and_checks": [{"for": ["amorphous SiO₂ with 4.1 OH per nm²", "β-Si₃N₄(0001) with 6.0 NH₂ and 6.0 NH per nm²"], "about": "Plane-wave PAW DFT on slabs in VASP 6.6.1, with no zero-point terms. A learned potential proposed the structures, r²SCAN+rVV10 converged them, and any other method is a single point on those. This sort of step missed our check against measurements. Against 4 measured apparent activation energies, of silanes with silica's OH and of water with Al–CH₃, with zero-point terms added, r²SCAN+rVV10 was off by 0.27 eV on average (31% of their mean size), and too low in 2. On the same structures the error was 0.26 eV (30%) in HSE06-D3(BJ), 0.28 eV (33%) in rev-vdW-DF2, 0.48 eV (56%) in RPBE. Of 5 differences over 0.3 eV between those cases, r²SCAN+rVV10 had the right sign in 3, and was off by 0.45 eV (55%) on average. One reference was measured in supercritical CO₂, and one is our slope through two measured rates. No barrier of a metal precursor, or on a nitride, was checked. As a rough test of energies, one molecule's ligand exchanges in r²SCAN+rVV10 released this share of a whole cycle's measured heat, which includes the film's condensation: 72% for Al₂O₃. These checks, and any counts of repeated searches, are from calculations in our DFT code, another code. On our DFT code's structures for 81 cases, VASP's barriers and energies differed from that code's by a mean 0.016 eV in r²SCAN+rVV10 (1.4% of their mean size), by 0.009 eV or less in HSE06-D3(BJ) and RPBE (under 1%), and by 0.031 eV in rev-vdW-DF2 (3%). In the 38 quickest of 64 cases that were repeated whole, r²SCAN+rVV10's values differed by a median 0.013 eV (1%). But three of those searches ended with another path or site, and had values up to fourfold, or 1.5 eV, apart. RPBE has no dispersion term, so can put a state that dispersion binds, as it does a large adsorbed molecule, far too high. The methods' agreement is therefore also counted without it. A value “on a cluster” is a hybrid's on the slab, corrected to the named method on a cluster that is cut from it, and so isn't independent of that hybrid's."}, {"for": ["hydroxylated α-Al₂O₃(0001), with 15.3 bridging OH per nm²"], "about": "Plane-wave PAW DFT on slabs in VASP 6.6.1, with no zero-point terms. A learned potential proposed the structures, r²SCAN+rVV10 converged them, and any other method is a single point on those. This sort of step missed our check against measurements. Against 4 measured apparent activation energies, of silanes with silica's OH and of water with Al–CH₃, with zero-point terms added, r²SCAN+rVV10 was off by 0.27 eV on average (31% of their mean size), and too low in 2. On the same structures the error was 0.26 eV (30%) in HSE06-D3(BJ), 0.28 eV (33%) in rev-vdW-DF2, 0.48 eV (56%) in RPBE. Of 5 differences over 0.3 eV between those cases, r²SCAN+rVV10 had the right sign in 3, and was off by 0.45 eV (55%) on average. One reference was measured in supercritical CO₂, and one is our slope through two measured rates. No barrier of a metal precursor, or on a nitride, was checked. As a rough test of energies, one molecule's ligand exchanges in r²SCAN+rVV10 released this share of a whole cycle's measured heat, which includes the film's condensation: 72% for Al₂O₃. These checks, and any counts of repeated searches, are from calculations in our DFT code, another code. On our DFT code's structures for 81 cases, VASP's barriers and energies differed from that code's by a mean 0.016 eV in r²SCAN+rVV10 (1.4% of their mean size), by 0.009 eV or less in HSE06-D3(BJ) and RPBE (under 1%), and by 0.031 eV in rev-vdW-DF2 (3%). In the 38 quickest of 64 cases that were repeated whole, r²SCAN+rVV10's values differed by a median 0.013 eV (1%). But three of those searches ended with another path or site, and had values up to fourfold, or 1.5 eV, apart. RPBE has no dispersion term, so can put a state that dispersion binds, as it does a large adsorbed molecule, far too high. The methods' agreement is therefore also counted without it."}], "members": [{"member": "amorphous SiO₂ with 4.1 OH per nm²", "note": "It lies at whichever site of one amorphous patch its own search chose, so a difference from another member can be that of their sites.", "r²SCAN+rVV10": -1.26, "CCSD(T) on a cluster": -1.33, "HSE06-D3(BJ)": -1.32, "rev-vdW-DF2": -1.22, "RPBE": 0.13, "ωB97M-V on a cluster": -1.33}, {"member": "hydroxylated α-Al₂O₃(0001), with 15.3 bridging OH per nm²", "note": "Its own record lists a doubt.", "r²SCAN+rVV10": -0.87, "HSE06-D3(BJ)": -0.94, "rev-vdW-DF2": -0.82, "RPBE": 0.15}, {"member": "β-Si₃N₄(0001) with 6.0 NH₂ and 6.0 NH per nm²", "note": "Its own record lists a doubt.", "r²SCAN+rVV10": -0.69, "CCSD(T) on a cluster": -0.69, "HSE06-D3(BJ)": -0.71, "rev-vdW-DF2": -0.61, "RPBE": 0.25, "ωB97M-V on a cluster": -0.69}], "agreement": {"margin": 0.03, "all methods but CCSD(T) on a cluster and RPBE and ωB97M-V on a cluster": {"on_each_member's_sign": {"agree": 3, "disagree": 0}, "on_each_pair's_order": {"agree": 3, "disagree": 0}}, "all methods": {"on_each_member's_sign": {"agree": 0, "disagree": 3}, "on_each_pair's_order": {"agree": 2, "disagree": 0, "too_close_to_tell": 1}}, "HSE06-D3(BJ) against r²SCAN+rVV10": {"on_each_member's_sign": {"agree": 3, "disagree": 0}, "on_each_pair's_order": {"agree": 3, "disagree": 0}, "mean_difference": -0.05, "mean_absolute_difference_as_percent_of_the_mean_size": 5.3, "mean_absolute_difference_in_changes_between_members_as_percent_of_their_mean_size": 8.8}, "rev-vdW-DF2 against r²SCAN+rVV10": {"on_each_member's_sign": {"agree": 3, "disagree": 0}, "on_each_pair's_order": {"agree": 3, "disagree": 0}, "mean_difference": 0.0567, "mean_absolute_difference_as_percent_of_the_mean_size": 6.0, "mean_absolute_difference_in_changes_between_members_as_percent_of_their_mean_size": 7.0}, "RPBE against r²SCAN+rVV10": {"on_each_member's_sign": {"agree": 0, "disagree": 3}, "on_each_pair's_order": {"agree": 2, "disagree": 0, "too_close_to_tell": 1}, "mean_difference": 1.12, "mean_absolute_difference_as_percent_of_the_mean_size": 118.8, "mean_absolute_difference_in_changes_between_members_as_percent_of_their_mean_size": 78.9}, "CCSD(T) on a cluster against r²SCAN+rVV10": {"on_each_member's_sign": {"agree": 2, "disagree": 0}, "on_each_pair's_order": {"agree": 1, "disagree": 0}, "mean_difference": -0.035, "mean_absolute_difference_as_percent_of_the_mean_size": 3.6, "mean_absolute_difference_in_changes_between_members_as_percent_of_their_mean_size": 12.3}, "ωB97M-V on a cluster against r²SCAN+rVV10": {"on_each_member's_sign": {"agree": 2, "disagree": 0}, "on_each_pair's_order": {"agree": 1, "disagree": 0}, "mean_difference": -0.035, "mean_absolute_difference_as_percent_of_the_mean_size": 3.6, "mean_absolute_difference_in_changes_between_members_as_percent_of_their_mean_size": 12.3}}}, {"quantity": "the reaction energy, in eV", "methods_and_checks": [{"for": ["amorphous SiO₂ with 4.1 OH per nm²", "β-Si₃N₄(0001) with 6.0 NH₂ and 6.0 NH per nm²"], "about": "Plane-wave PAW DFT on slabs in VASP 6.6.1, with no zero-point terms. A learned potential proposed the structures, r²SCAN+rVV10 converged them, and any other method is a single point on those. This sort of step missed our check against measurements. Against 4 measured apparent activation energies, of silanes with silica's OH and of water with Al–CH₃, with zero-point terms added, r²SCAN+rVV10 was off by 0.27 eV on average (31% of their mean size), and too low in 2. On the same structures the error was 0.26 eV (30%) in HSE06-D3(BJ), 0.28 eV (33%) in rev-vdW-DF2, 0.48 eV (56%) in RPBE. Of 5 differences over 0.3 eV between those cases, r²SCAN+rVV10 had the right sign in 3, and was off by 0.45 eV (55%) on average. One reference was measured in supercritical CO₂, and one is our slope through two measured rates. No barrier of a metal precursor, or on a nitride, was checked. As a rough test of energies, one molecule's ligand exchanges in r²SCAN+rVV10 released this share of a whole cycle's measured heat, which includes the film's condensation: 72% for Al₂O₃. These checks, and any counts of repeated searches, are from calculations in our DFT code, another code. On our DFT code's structures for 81 cases, VASP's barriers and energies differed from that code's by a mean 0.016 eV in r²SCAN+rVV10 (1.4% of their mean size), by 0.009 eV or less in HSE06-D3(BJ) and RPBE (under 1%), and by 0.031 eV in rev-vdW-DF2 (3%). In the 38 quickest of 64 cases that were repeated whole, r²SCAN+rVV10's values differed by a median 0.013 eV (1%). But three of those searches ended with another path or site, and had values up to fourfold, or 1.5 eV, apart. RPBE has no dispersion term, so can put a state that dispersion binds, as it does a large adsorbed molecule, far too high. The methods' agreement is therefore also counted without it. A value “on a cluster” is a hybrid's on the slab, corrected to the named method on a cluster that is cut from it, and so isn't independent of that hybrid's."}, {"for": ["hydroxylated α-Al₂O₃(0001), with 15.3 bridging OH per nm²"], "about": "Plane-wave PAW DFT on slabs in VASP 6.6.1, with no zero-point terms. A learned potential proposed the structures, r²SCAN+rVV10 converged them, and any other method is a single point on those. This sort of step missed our check against measurements. Against 4 measured apparent activation energies, of silanes with silica's OH and of water with Al–CH₃, with zero-point terms added, r²SCAN+rVV10 was off by 0.27 eV on average (31% of their mean size), and too low in 2. On the same structures the error was 0.26 eV (30%) in HSE06-D3(BJ), 0.28 eV (33%) in rev-vdW-DF2, 0.48 eV (56%) in RPBE. Of 5 differences over 0.3 eV between those cases, r²SCAN+rVV10 had the right sign in 3, and was off by 0.45 eV (55%) on average. One reference was measured in supercritical CO₂, and one is our slope through two measured rates. No barrier of a metal precursor, or on a nitride, was checked. As a rough test of energies, one molecule's ligand exchanges in r²SCAN+rVV10 released this share of a whole cycle's measured heat, which includes the film's condensation: 72% for Al₂O₃. These checks, and any counts of repeated searches, are from calculations in our DFT code, another code. On our DFT code's structures for 81 cases, VASP's barriers and energies differed from that code's by a mean 0.016 eV in r²SCAN+rVV10 (1.4% of their mean size), by 0.009 eV or less in HSE06-D3(BJ) and RPBE (under 1%), and by 0.031 eV in rev-vdW-DF2 (3%). In the 38 quickest of 64 cases that were repeated whole, r²SCAN+rVV10's values differed by a median 0.013 eV (1%). But three of those searches ended with another path or site, and had values up to fourfold, or 1.5 eV, apart. RPBE has no dispersion term, so can put a state that dispersion binds, as it does a large adsorbed molecule, far too high. The methods' agreement is therefore also counted without it."}], "members": [{"member": "amorphous SiO₂ with 4.1 OH per nm²", "note": "It lies at whichever site of one amorphous patch its own search chose, so a difference from another member can be that of their sites.", "r²SCAN+rVV10": -0.9, "HSE06-D3(BJ)": -1.01, "rev-vdW-DF2": -0.89, "RPBE": -0.28}, {"member": "hydroxylated α-Al₂O₃(0001), with 15.3 bridging OH per nm²", "note": "Its own record lists a doubt.", "r²SCAN+rVV10": -0.54, "HSE06-D3(BJ)": -0.67, "rev-vdW-DF2": -0.5, "RPBE": 0.48}, {"member": "β-Si₃N₄(0001) with 6.0 NH₂ and 6.0 NH per nm²", "note": "Its own record lists a doubt.", "r²SCAN+rVV10": -0.04, "CCSD(T) on a cluster": -0.15, "HSE06-D3(BJ)": -0.19, "rev-vdW-DF2": -0.02, "RPBE": 0.59, "ωB97M-V on a cluster": -0.15}], "agreement": {"margin": 0.03, "all methods but RPBE and CCSD(T) on a cluster and ωB97M-V on a cluster": {"on_each_member's_sign": {"agree": 2, "disagree": 0, "too_close_to_tell": 1}, "on_each_pair's_order": {"agree": 3, "disagree": 0}}, "all methods": {"on_each_member's_sign": {"agree": 1, "disagree": 2}, "on_each_pair's_order": {"agree": 3, "disagree": 0}}, "HSE06-D3(BJ) against r²SCAN+rVV10": {"on_each_member's_sign": {"agree": 3, "disagree": 0}, "on_each_pair's_order": {"agree": 3, "disagree": 0}, "mean_difference": -0.13, "mean_absolute_difference_as_percent_of_the_mean_size": 26.4, "mean_absolute_difference_in_changes_between_members_as_percent_of_their_mean_size": 4.7}, "rev-vdW-DF2 against r²SCAN+rVV10": {"on_each_member's_sign": {"agree": 2, "disagree": 0, "too_close_to_tell": 1}, "on_each_pair's_order": {"agree": 3, "disagree": 0}, "mean_difference": 0.0233, "mean_absolute_difference_as_percent_of_the_mean_size": 4.7, "mean_absolute_difference_in_changes_between_members_as_percent_of_their_mean_size": 3.5}, "RPBE against r²SCAN+rVV10": {"on_each_member's_sign": {"agree": 1, "disagree": 2}, "on_each_pair's_order": {"agree": 3, "disagree": 0}, "mean_difference": 0.757, "mean_absolute_difference_as_percent_of_the_mean_size": 153.4, "mean_absolute_difference_in_changes_between_members_as_percent_of_their_mean_size": 46.5}}}]}